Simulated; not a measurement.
{"formula": "Tl5GaCl8", "space_group": "F-43m", "property": "Bader charges", "method": {"name": "r²SCAN+rVV10, with Bader's analysis of the density", "program": "our DFT code", "known_error": "In our tests on over 100 crystals, our DFT code's and VASP's mean charges of an element differed by 0.01 e in the median, and by about 0.3 e at most, in perchlorates, where our DFT code's match a calculation with all the electrons."}, "notes": ["Sites are numbered by element in the order of the structure's list, and are given only where an element's atoms differ by 0.05 e or more.", "A Bader charge is not an oxidation state: in a salt it's usually smaller, and in an alloy it also counts how the atoms share the space.", "Our own script averages the atoms' charges, and gives any maximum of the density on a bond between two like atoms of a non-metal or metalloid to those atoms.", "The values leave out spin–orbit coupling.", "The remaining notes are on the crystal's structure and ground state.", "Without spin–orbit coupling, the gap in r²SCAN+rVV10 of a halide of Tl or Pb is typically about 10% too narrow.", "With spin–orbit coupling a gap in r²SCAN+rVV10 is usually too narrow, so it needn't be nearer the real one than the gap without."], "values": {"mean_charges_e": {"Tl": 0.73, "Ga": 1.66, "Cl": -0.66}, "charges_of_unlike_sites_e": {"Cl1": -0.64, "Cl2": -0.69}, "mean_basin_volumes_Å3": {"Tl": 33.9, "Ga": 11.0, "Cl": 35.1}}, "structure": {"cell": {"a": 12.463}, "sites": [["Tl", "4a", 0, 0, 0], ["Tl", "16e", 0.6226, 0.6226, 0.6226], ["Ga", "4c", 0.25, 0.25, 0.25], ["Cl", "16e", 0.3511, 0.3511, 0.3511], ["Cl", "16e", 0.8593, 0.8593, 0.8593]], "relaxed_in": "r²SCAN+rVV10", "starting_structure": "a calculated one from the Alexandria database"}, "ground_state": {"method": "r²SCAN+rVV10", "program": "our DFT code", "energy_above_hull_meV_per_atom": 70, "magnetic_order": "none"}, "notes_on_the_results": {"notes": ["The basins leave out 5% of the cell, where the density is under 0.001 electrons per bohr³."]}, "run_times": {"this_property": ["Our DFT code, r²SCAN+rVV10 single point with Bader charges (14 atoms, 5×5×5 k-mesh): 57 s on 4 vCPUs (Intel Xeon)."]}}